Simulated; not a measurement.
{"formula": "LaRu2", "space_group": "Fd-3m", "property": "relaxed structure and ground state", "method": {"name": "RPBE", "program": "dft", "in_general": "The crystal is relaxed with density functional theory in a plane-wave PAW code, using RPBE, a GGA functional, with spin. DFT starts from a learned potential's guess (PET-MAD or PET-OMat) where that lies near the starting structure, and from the starting structure too where the guess goes far. A few collinear magnetic orders are tried wherever a moment survives, and the relaxation keeps the starting symmetry unless such an order lowers it. All this is at 0 K, for perfectly ordered crystals, without zero-point energy, spin–orbit coupling, a Hubbard U or long-range dispersion forces."}, "structure": {"origin_choice": 2, "cell": {"a": 7.767}, "sites": [["La", "8a", 0.125, 0.125, 0.125], ["Ru", "16d", 0.5, 0.5, 0.5]], "relaxed_in": "RPBE", "starting_structure": "a measured one from the Crystallography Open Database", "before_relaxation": {"space_group": "Fd-3m", "origin_choice": 2, "cell": {"a": 7.71}, "sites": [["La", "8a", 0.125, 0.125, 0.125], ["Ru", "16d", 0.5, 0.5, 0.5]]}}, "values": {"volume_Å3_per_atom": 19.52, "density_g_per_cm3": 9.67, "formation_energy_eV_per_atom": -0.09, "band_gap_eV": 0.0, "magnetic_order": "none"}, "measured": ["Measured at an unlisted temperature: a = 7.710 Å (Dewees et al., Journal of the Less-Common Metals 86, L9, 1982; COD 1523459). The relaxed volume is 2.2% larger."], "notes_on_the_results": {"notes": ["Relaxed LaRu₂: space group Fd-3m, 6 atoms in the primitive cell, 19.52 Å³ per atom, 9.67 g/cm³", "Neighbours: La has 12 Ru at 3.22 Å and 4 La at 3.36 Å. Ru has 6 Ru at 2.75 Å and 6 La at 3.22 Å [icosahedron].", "Formation energy: −0.090 eV per atom, from double hcp La (space group P6_3/mmc) and hcp Ru (space group P6_3/mmc).", "Magnetism: no moments. No lower state came from starting with parallel or opposed spins.", "Band gap (RPBE): none, so it is a metal. The density of states at the Fermi level, averaged over about 0.1 eV, is 1.32 per eV per atom."]}, "run_times": {"this_calculation": ["RPBE single point, 17 runs: from 3 s (6 atoms, 432 k-points, light settings) to 26 s (12 atoms, 216 k-points, spin-polarised, light settings) on 4 vCPUs, summing to 3.2 min.", "RPBE relaxation (6 atoms, 7×7×7 k-mesh, 5 steps): 5 s on 4 vCPUs (AMD EPYC).", "RPBE single point with band energies (6 atoms, 7×7×7 k-mesh, bands at 72 k-points): 4 s on 4 vCPUs (AMD EPYC).", "Together these used 14 vCPU-minutes."]}}